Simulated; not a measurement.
{"formula": "V5Si3", "space_group": "I4/mcm", "property": "surface energy and work function", "of": {"face": "(1 0 1)", "termination": "V, with Si at 0.38 Å beneath it as cut"}, "method": {"name": "r²SCAN on a slab", "program": "dft", "known_error": "In our r²SCAN tests, work functions were 0.2 eV too low on average and up to 0.7 (37 faces of 16 crystals), and five elements' mean surface energies within 21% of measurement; compounds' are untested."}, "notes": ["The surface stress is rough: in our test on one face of a metal, it went from 0.8 to 1.9 N/m with the mesh and the thickness.", "The cut breaks 32.7 V–Si (2.47 to 2.70 Å), 30.7 V–V (2.35 to 3.13 Å) and 2.0 Si–Si (2.35 Å) bonds per nm², for the two new faces together.", "The slab is bare and stoichiometric. A learned potential (PET-OMat) chose its cut and starting positions, from which r²SCAN relaxed it. A reconstruction may have been missed, and no other thickness was tried."], "structure": {"cell": {"a": 9.35, "c": 4.697}, "sites": [["V", "4b", 0, 0.5, 0.25], ["V", "16k", 0.0745, 0.2246, 0], ["Si", "4a", 0, 0, 0.25], ["Si", "8h", 0.1659, 0.6659, 0]], "relaxed_in": "r²SCAN", "starting_structure": "a measured one from the Crystallography Open Database", "slab": {"atoms": 48, "thickness_A": 12.6, "surface_cell": {"a": 7.02, "b": 7.02, "gamma": 83.6}}}, "values": {"surface_energy_J_per_m2": 2.45, "work_function_eV": 4.3, "tensile_surface_stress_averaged_over_directions_N_per_m": 0.6, "outer_atoms_move_out_from_slab_middle_A": {"V": -0.41}}, "ground_state": {"method": "r²SCAN", "program": "dft", "energy_above_hull_meV_per_atom": 0, "magnetic_order": "none"}, "run_times": {"this_property": ["The learned potential PET-OMat, first guess at the structure, which DFT may not use (16 atoms): 10 s on 4 vCPUs (AMD EPYC).", "The learned potential PET-OMat, screening and relaxations of candidate slabs, 4 runs (at most 112 atoms): from 47 s (1 face) to 5.0 min (12 faces) on 16 vCPUs, summing to 7.8 min.", "r²SCAN relaxation in a fixed cell, 4 runs (cell with vacuum): from 2.3 min (48 atoms, 32 k-points, 4 steps) to 6.0 min (48 atoms, 36 k-points, 6 steps) on 16 vCPUs (AMD EPYC), summing to 17 min.", "r²SCAN single point, 8 runs: from 21 s (16 atoms, 1,024 k-points) to 2.7 min (64 atoms, 60 k-points, cell with vacuum) on 16 vCPUs, summing to 12 min.", "Together these used 9.7 vCPU-hours.", "These runs were for 4 cuts of its faces together."]}}